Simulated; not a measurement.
{"subject": "Diffusion of one S adatom on Ir(100)", "series": ["Adatoms on Ir(100), in which the adatom changes", "S adatoms on metals' fcc (100) faces, in which the substrate's metal changes"], "substrate": "The cell has Ir₈₀ and one adatom, in 10.84 × 10.84 Å at 90°, and is 23.2 Å high. It was cut from the fcc crystal (a = 3.834 Å in r²SCAN+rVV10), with close-packed rows along x, and its lowest 32 atoms are held. The clean slab was relaxed in each semilocal method, also from one random shake, which found nothing lower by over 0.02 eV. No other reconstruction was tried, whatever the real face does.", "method": {"r²SCAN+rVV10": "Plane-wave PAW in the DFT code, with a cutoff of 570 eV (the middle of a smooth one), 3 × 3 k-points centred on Γ, Gaussian smearing of 0.15 eV extrapolated to zero, and a dipole correction. Sites and saddles were run without spin, unless a test of each found a lower magnetic state. Each site and saddle is converged to 0.03 eV/Å on DFT's own forces, and each saddle's DFT curvature along its path is negative or nearly zero, unless a doubt says otherwise. Forces had an SCF tolerance of 1e-6 eV an atom, which is looser than the default. Each energy had the default, and the program's search for lower electronic states.", "PBEsol": "Converged in the same way at its own lattice constant (-0.1%), with a cutoff of 420 eV. Its points began at r²SCAN+rVV10's, and it had no search of its own for other sites or paths.", "RPBE": "Converged in the same way at its own lattice constant (+1.4%), with a cutoff of 420 eV. Its points began at r²SCAN+rVV10's, and it had no search of its own for other sites or paths.", "search": "The learned potential PET-MAD-S v1.6.0 and then PET-OMAD-S v1.0.0, corrected to this case's 8 r²SCAN+rVV10 points, proposed the structures. From 5 unlike places it found 1 site and traced 1 path between sites. Exchange with the surface's atoms isn't covered. Every energy here is DFT's, but which sites a saddle joins, and the stability of each point in other directions, rest on that corrected potential.", "left_out": "The energies have no zero-point or thermal part, and no spin–orbit coupling. The cell is neutral, and the surface has no defects but those named."}, "known_errors": ["Against 87 measured barriers on flat faces, mostly of metals, r²SCAN+rVV10's median error is 26% (0.08 eV), more often too high than too low, which misses our mark of 20%. Between cases that share an adatom or a substrate and differ by over 0.1 eV, it has the right order in 169 of 186 pairs, with a mean error of 47% of the mean difference. The measurements have errors too, and those of different laboratories sometimes differ severalfold. On the 67 that all three have, the median errors are 25% in r²SCAN+rVV10, 26% in PBEsol and 19% in RPBE.", "Against 26 measured adsorption energies of metal atoms, nearly all on metals, r²SCAN+rVV10's median error is 26% (0.53 eV; always guessing the measured median gives 15%), and it binds too strongly in 21. That misses our mark of 10%.", "A harder search from other starts, begun on another potential, was made for 24 random cases of this sort. It changed none of 31 barriers by over 0.03 eV, and 2 more had a value in only one of the searches. Rearranged structures are only met by chance, and it met one over 0.1 eV below the usual search's lowest in 1 of those cases. In one its lowest site was 1.6 eV (20%) higher.", "In 15 random cases on flat metals, two more layers with a finer k-mesh and more vacuum changed barriers by a mean of 0.01 eV (2% of their mean size) and at most 0.03 eV, and adsorption energies by a mean of 0.04 eV (1% or less of their mean size) and at most 0.14 eV. In 1 case the larger cell gave no barrier. In one more the two cells' lowest sites were unlike structures, 2.8 eV apart.", "In 11 random cases on flat metals, a wider cell changed barriers by a mean of 0.01 eV (3% of their mean size) and at most 0.07 eV, and adsorption energies by a mean of 0.04 eV (1% of their mean size) and at most 0.11 eV. In one more the two cells' lowest sites were unlike structures, 1.1 eV apart."], "meanings": "An adsorption energy is from the clean slab and the free atom, and is negative where the atom binds. A barrier for hopping is the highest saddle on the lowest route that was found from the adatom's lowest site to a copy of it, less that site's energy. A structure counts as rearranged, and not as a site, if an atom of the slab has left its place, or if the adatom lies over 2 Å below where it would touch the slab from above (by covalent radii).", "energies_eV": {"barrier for hopping, in the easiest direction": {"r²SCAN+rVV10": 0.951, "PBEsol": 1.01, "RPBE": 0.806}, "adsorption energy": {"r²SCAN+rVV10": -6.249, "PBEsol": -6.529, "RPBE": -5.39}}, "agreement_between_methods": ["The barrier for hopping spans 0.204 eV among these 3 methods, or 22% of their mean size.", "The adsorption energy spans 1.139 eV among these 3 methods, or 19% of their mean size.", "They agree on the sign of each energy that more than one of them gives."], "rates_per_second": {"about": "At 25, 100, 250 and 400 °C, for crossing one copy of that saddle from the site that its barrier counts from, by transition-state theory with no tunnelling or recrossing. Every method takes r²SCAN+rVV10's prefactors, which treat the adatom alone, on a held slab, as a quantum harmonic oscillator. The prefactors haven't been checked against measurements, and an error of 0.1 eV in a barrier changes a rate 49-fold at 25 °C and 5.6-fold at 400 °C.", "hopping, in the easiest direction": {"prefactor": "3.4e12, 3.5e12, 3.5e12, 3.6e12 (from vibrations of 6.1, 6.1 and 9.3 THz at the site, and 8.8 and 11.1 THz across the saddle)", "r²SCAN+rVV10": "2.9e-4, 5.0e-1, 2.4e3, 2.7e5", "PBEsol": "2.9e-5, 8.0e-2, 6.6e2, 9.7e4", "RPBE": "8.2e-2, 4.5e1, 6.1e4, 3.3e6", "fastest_over_slowest": "2.8e3, 5.7e2, 92, 34"}}, "routes_in_r²SCAN+rVV10": {"barrier for hopping, in the easiest direction": "Routes of this height span the whole plane. On the corrected potential one of them has 1 move, of 2.7 Å, and advances by (0.0, 2.7) Å."}, "sites_and_saddles_in_r²SCAN+rVV10": {"lowest site": {"place": "a fourfold hollow", "nearest_neighbours_A": "2 Ir at 2.39, 2 Ir at 2.40", "height_over_the_clean_slab's_outermost_atom_A": 1.45, "most_displaced_atom_of_the_slab": "Ir, by 0.05 Å", "adatom's_Bader_charge_e": -0.33, "adatom's_Hirshfeld_moment_muB": 0.0, "change_in_the_work_function_eV": -0.1, "atoms_around_the_adatom_A": "S 0.00 0.00 0.00; Ir 1.37 1.37 -1.40; Ir 1.37 -1.37 -1.40; Ir -1.37 -1.37 -1.40; Ir -1.37 1.37 -1.40; Ir 0.00 0.00 -3.28"}, "saddle of the hop": {"energy_over_the_lowest_site_eV": 0.951, "place": "a bridge", "nearest_neighbours_A": "2 Ir at 2.21", "height_over_the_clean_slab's_outermost_atom_A": 1.77, "most_displaced_atom_of_the_slab": "Ir, by 0.14 Å", "adatom's_Bader_charge_e": -0.24, "adatom's_Hirshfeld_moment_muB": 0.0, "change_in_the_work_function_eV": -0.1, "adatom's_rough_share_of_the_motion_along_the_path": 0.97, "atoms_around_the_adatom_A": "S 0.00 0.00 0.00; Ir 1.45 0.00 -1.67; Ir -1.45 0.00 -1.67; Ir 1.37 -2.74 -1.77; Ir -1.37 -2.74 -1.77; Ir 1.37 2.74 -1.77; Ir -1.37 2.74 -1.77; Ir 0.00 1.36 -3.56; Ir 0.00 -1.36 -3.56"}}, "clean_surface": {"work_function_eV": {"r²SCAN+rVV10": 5.73, "PBEsol": 5.68, "RPBE": 5.4}, "top_layer's_d_band_centre_from_the_Fermi_level_eV": {"r²SCAN+rVV10": {"Ir": -2.19}}}, "free_atom": {"moment_muB": {"r²SCAN+rVV10": 2.0, "PBEsol": 2.0, "RPBE": 2.0}}, "run_times": ["r²SCAN+rVV10 relaxation of a bulk metal in the DFT code (1 atoms): 12 s on 8 vCPUs (AMD EPYC).", "r²SCAN+rVV10 relaxation of a clean slab (80 atoms): 676 s on 16 vCPUs (AMD EPYC).", "search for sites and paths on the learned potential PET-MAD-S v1.6.0 (81 atoms): 70 s on 8 vCPUs (Intel Xeon).", "r²SCAN+rVV10 single points that steer the search in the DFT code (81 atoms): 16 s on one H100.", "search for sites and paths on the learned potential PET-OMAD-S v1.0.0, corrected to the DFT points so far, 2 runs (81 atoms): 81 to 85 s each on 8 vCPUs (AMD EPYC, Intel Xeon).", "r²SCAN+rVV10 points that settle a minimum, and its search for lower states, in the DFT code (81 atoms): 61 s on one H100.", "r²SCAN+rVV10 points that settle a saddle, and its search for lower states, in the DFT code (81 atoms): 77 s on one H100.", "r²SCAN+rVV10 single point of a clean slab, with the search for lower states, in the DFT code (80 atoms): 773 s on 16 vCPUs (AMD EPYC).", "r²SCAN+rVV10 states of a free atom in the DFT code (1 atoms): 321 s on 8 vCPUs (AMD EPYC).", "r²SCAN+rVV10 single points for the adatom's vibrations in the DFT code, 2 runs (81 atoms): 25 to 26 s each on one H100.", "PBEsol relaxation of a bulk metal in the DFT code (1 atoms): 8 s on 8 vCPUs (AMD EPYC).", "PBEsol relaxation of a clean slab, 2 runs (80 atoms): 42 to 250 s each on 16 vCPUs (AMD EPYC).", "PBEsol single point of a clean slab, with the search for lower states, in the DFT code (80 atoms): 277 s on 16 vCPUs (AMD EPYC).", "PBEsol states of a free atom in the DFT code (1 atoms): 37 s on 8 vCPUs (AMD EPYC).", "PBEsol points that settle a minimum, and its search for lower states, in the DFT code (81 atoms): 35 s on one H100.", "PBEsol points that settle a saddle, and its search for lower states, in the DFT code (81 atoms): 30 s on one H100.", "RPBE relaxation of a bulk metal in the DFT code (1 atoms): 9 s on 8 vCPUs (AMD EPYC).", "RPBE relaxation of a clean slab, 2 runs (80 atoms): 30 to 284 s each on 16 vCPUs (AMD EPYC).", "RPBE single point of a clean slab, with the search for lower states, in the DFT code (80 atoms): 300 s on 16 vCPUs (AMD EPYC).", "RPBE states of a free atom in the DFT code (1 atoms): 31 s on 8 vCPUs (AMD EPYC).", "RPBE points that settle a minimum, and its search for lower states, in the DFT code (81 atoms): 32 s on one H100.", "RPBE points that settle a saddle, and its search for lower states, in the DFT code (81 atoms): 38 s on one H100."]}